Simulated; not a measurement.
{"formula": "NiSe2", "space_group": "Pa-3", "property": "sound speeds, the Debye temperature, and rough estimates of the thermal conductivity", "method": {"name": "Christoffel's equation for sound, starting from the crystal as relaxed in LDA", "program": "dft", "run_in": "LDA", "by_quantity": ["Debye temperature, longitudinal speed of sound, transverse speed of sound: LDA, from the elastic constants"], "in_general": "The elastic constants, from strained cells in the ground state's own method, give the speeds and the Debye temperature. Cahill's model gives the conductivity of a glass, and Slack's formula a rough one for the crystal, with no scattering calculated and the anharmonicity guessed from Poisson's ratio. In our test on 51 measured crystals, with r²SCAN's elastic constants, Slack's was typically off by a factor of 2.6, either way. The ground state's own program gives the stresses. Our own scripts fit the elastic constants to them, and apply the published formulas."}, "values": {"longitudinal_sound_speed_of_a_polycrystal_in_km/s": 5.13, "shear_sound_speed_of_a_polycrystal_in_km/s": 2.7, "Debye_mean_of_the_sound_speeds_in_km/s": 3.01, "highest_sound_speed_in_any_direction_in_km/s": 5.21, "lowest_sound_speed_in_any_direction_in_km/s": 2.62, "acoustic_impedance_of_a_polycrystal_in_MRayl": 38.3, "Debye_temperature_from_the_elastic_constants_in_K": 356, "least_lattice_thermal_conductivity_at_300_K_by_Cahill's_model_in_W/(m_K)": 0.83, "lattice_thermal_conductivity_at_300_K_by_Slack's_formula_in_W/(m_K)": null}, "structure": {"cell": {"a": 5.775}, "sites": [["Ni", "4a", 0, 0, 0], ["Se", "8c", 0.3717, 0.3717, 0.3717]], "relaxed_in": "LDA", "starting_structure": "a measured one from the Crystallography Open Database"}, "notes_on_the_results": {"notes": ["Sound, from the elastic constants by the DFT code's LDA: in a polycrystal 5.13 km/s lengthwise and 2.70 in shear, from a bulk modulus of 124 GPa, a shear modulus of 54.4 GPa and a density of 7.47 g/cm³. Its acoustic impedance is 38.3 MRayl.", "The three waves' speeds in km/s are 5.21, 2.62 and 2.62 along a. Over all directions they range from 2.62 to 5.21.", "Debye temperature: 356 K, from a mean speed of 3.01 km/s, which is over the single crystal's directions and weights the slowest waves most.", "Cahill's model gives 0.83 W/(m K) at 300 K for the conductivity that its lattice would have as a glass, which is roughly the least that it could have.", "In LDA it is a metal, whose electrons carry and scatter heat, so Slack's estimate is left out."]}, "run_times": {"this_calculation": ["LDA relaxation in a fixed cell for the elastic constants, 2 runs (12 atoms, 12×12×12 k-mesh, 4 steps): 1.9 to 4.1 min each on 16 vCPUs."]}}